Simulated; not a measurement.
{"formula": "YbAu2In", "space_group": "Fm-3m", "property": "Mössbauer parameters", "of": {"nucleus": "197Au"}, "method": {"name": "r²SCAN", "program": "dft", "known_error": "In our tests on ten salts, and no alloy, its splittings missed the measured ones by 0.4 mm/s on average, and by as much where they were small."}, "notes": ["The parameters are for atoms at rest. They are calculated with harder PAW data than usual. Velocities are for the γ ray of 77.3 keV.", "The line was fitted to shifts from −1.47 to +2.45 mm/s, so one outside that range may be further off.", "The values leave out spin–orbit coupling.", "The remaining notes are on the crystal's structure and ground state.", "A real form can lie above another if it is made at high pressure or temperature. DFT can also misrank two forms, as r²SCAN puts rutile above anatase, and hcp Co above bcc.", "r²SCAN binds trivalent Yb too weakly, by about 0.6 eV for each Yb atom beyond its usual error, and divalent YbCl₂ by 0.4, in our tests against measurement. It also puts Yb's filled 4f levels too high, which narrows the gap of a compound of divalent Yb or closes it."], "caution": "The crystal's structure or ground state is in some doubt; see the notes after the results.", "structure": {"cell": {"a": 6.944}, "sites": [["Yb", "4a", 0, 0, 0], ["Au", "8c", 0.25, 0.25, 0.25], ["In", "4b", 0.5, 0.5, 0.5]], "relaxed_in": "r²SCAN", "starting_structure": "a measured one from the Crystallography Open Database"}, "values": {"sites": {"Au": {"isomer_shift_mm_per_s": null, "quadrupole_splitting_mm_per_s": 0}}}, "ground_state": {"method": "r²SCAN", "program": "dft", "energy_above_hull_meV_per_atom": 8, "magnetic_order": "none"}, "notes_on_the_results": {"notes": ["At Au the isomer shift comes out as +5.01 mm/s.", "By Löwdin's projections, Au's d orbitals hold 9.65 electrons. These counts move charge from anions to cations, so they compare only between sites with like neighbours, and to about 0.03 electron.", "The isomer shift is against a source in Pt, from the density at the nucleus by a straight line that is fitted to the measured shifts of 12 sites. It misses those by nearly a fifth of their range, so the shift isn't given as a value.", "The remaining notes are on the crystal's structure and ground state.", "Another structure of this formula, one from Alexandria in space group P6_3/mmc, lies 7 meV per atom below the crystal.", "Spin–orbit coupling takes the ground state's density of states at the Fermi level from 0.69 to 1.22 per eV per atom. So large a change may come from a sharp peak, and is then unreliable."]}, "run_times": {"this_property": ["r²SCAN single point with electric field gradients, 2 runs (4 atoms, 800 eV cutoff): 34 s (17×17×17 k-mesh) and 77 s (23×23×23 k-mesh) on 4 vCPUs (AMD EPYC).", "r²SCAN single point (4 atoms, 14×14×14 k-mesh): 17 s on 4 vCPUs (AMD EPYC).", "Together these used 8.5 vCPU-minutes."]}}